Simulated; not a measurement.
{"formula": "Li6CaBr8", "space_group": "Fm-3m", "property": "refractive index and optical absorption", "method": {"name": "r²SCAN by independent particles, moved to HSE06's gap, without excitons, local fields, phonons or spin–orbit coupling", "program": "dft", "known_error": "In our tests on 54 crystals with direct gaps over 1.2 eV, it missed the refractive index measured below the gap by 3% on average, while Abbe numbers were about a quarter too high, and absorption near the edge was often only half the measured."}, "notes": ["The onsets rest on HSE06's gap, which is too narrow in such halides, and leave out excitons, which lower a real edge and so take back part of that error. In our tests on five, that gap lay from 1.5 eV under the measured edge of absorption to 0.3 above it.", "The remaining notes are on the crystal's structure and ground state.", "The gap of a halide in r²SCAN is typically 25 to 35% too narrow, by our tests."], "caution": "Some of these results are doubtful; see the notes after them.", "values": {"refractive_index_at_long_wavelengths": 1.81, "electronic_permittivity": 3.28, "refractive_index_at_589_nm": 1.85, "abbe_number": 36, "onset_of_direct_absorption_at_1_per_μm_eV": 6.0, "onset_above_band_gap_eV": 0.01, "onset_of_direct_absorption_at_10_per_μm_eV": 6.5, "direct_absorption_at_589_nm_per_μm": 0, "efficiency_of_an_ideal_solar_cell_0.5_μm_thick_by_direct_absorption_percent": 0.0}, "structure": {"cell": {"a": 11.141}, "sites": [["Li", "24d", 0, 0.25, 0.25], ["Ca", "4a", 0, 0, 0], ["Br", "8c", 0.25, 0.25, 0.25], ["Br", "24e", 0.2544, 0, 0]], "relaxed_in": "r²SCAN", "starting_structure": "a calculated one from the Alexandria database"}, "ground_state": {"method": "r²SCAN", "program": "dft", "energy_above_hull_meV_per_atom": 23, "magnetic_order": "none"}, "notes_on_the_results": {"notes": ["Every transition is moved up by 0.36 eV, which makes the least direct gap 5.99 eV, as in HSE06. That is also its band gap.", "The transition across r²SCAN's least direct gap, at Γ, is allowed: its Kane energy 2|p|²/m is 11.14 eV, as a mean over polarisations. That is summed over the 3 transitions within about 0.03 eV of the lowest.", "Up to 13 eV, the mean ε₂, smoothed by 0.1 eV, has peaks of 6.1 at 7.6 eV, 7.9 at 8.7 eV and 5.7 at 10.0 eV.", "Spin–orbit coupling, which is left out, narrows the least direct gap by 0.19 eV, and may move the onsets by as much."]}, "run_times": {"this_property": ["HSE06 single point with band energies (15 atoms, 16 k-points, bands at 2 k-points): 13 s on 16 vCPUs (Intel Xeon).", "r²SCAN single point with independent-particle optics (15 atoms, 4×4×4 k-mesh, 117 bands, k·p interpolation between the k-points): 42 s on 4 vCPUs (Intel Xeon).", "r²SCAN single point with independent-particle optics (15 atoms, 4×4×4 k-mesh, 1 k-point for the optics, 47 empty bands): 11 s on 4 vCPUs (Intel Xeon).", "Together these used 7.0 vCPU-minutes."]}}